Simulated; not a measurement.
{"formula": "C15H13Br4NO4", "space_group": "P-1", "property": "electric field gradients and quadrupole couplings", "method": {"name": "r²SCAN+rVV10", "program": "dft", "known_error": "In our tests on 74 crystals, 83 quadrupole couplings of various elements lay typically 10% from the measured ones, and within 25% four times in five, though small ones can be far off."}, "notes": ["The gradients are for atoms at rest. Vzz is the tensor's principal value of largest size. A coupling is the size of eQVzz/h, for the isotope's tabulated quadrupole moment Q (Stone, IAEA, INDC(NDS)-0833, 2021). A site's number counts its element's sites in the structure's order.", "Our tests had no ²H, and no ¹⁴N in a molecule. Where water or a CH₃, NH₃ or NH₄ group turns, a measured coupling is an average, and can be far smaller.", "The remaining notes are on the crystal's structure and ground state.", "In a crystal of molecules, the gap in r²SCAN+rVV10 was typically 35 to 45% narrower than by G₀W₀ in our tests."], "caution": "Some of these results are doubtful; see the notes after them.", "structure": {"cell": {"a": 8.964, "b": 9.547, "c": 11.061, "alpha": 85.38, "beta": 69.74, "gamma": 77.23}, "sites": [["C", "2i", 0.0149, 0.3676, 0.4035], ["C", "2i", 0.0668, 0.148, 0.0595], ["C", "2i", 0.1116, 0.292, 0.0227], ["C", "2i", 0.2339, 0.9269, 0.4676], ["C", "2i", 0.2472, 0.6206, 0.6017], ["C", "2i", 0.2511, 0.7618, 0.6327], ["C", "2i", 0.2634, 0.4363, 0.0729], ["C", "2i", 0.3028, 0.7235, 0.1327], ["C", "2i", 0.3394, 0.5028, 0.6414], ["C", "2i", 0.3479, 0.7794, 0.7011], ["C", "2i", 0.3664, 0.4507, 0.1498], ["C", "2i", 0.3865, 0.5867, 0.1793], ["C", "2i", 0.4402, 0.5188, 0.7113], ["C", "2i", 0.4506, 0.3292, 0.1919], ["C", "2i", 0.4455, 0.6604, 0.7407], ["H", "2i", 0.0232, 0.8628, 0.9831], ["H", "2i", -0.0148, 0.8638, 0.8362], ["H", "2i", 0.0559, 0.2667, 0.3507], ["H", "2i", 0.0441, 0.4569, 0.3374], ["H", "2i", 0.0058, 0.38, 1.049], ["H", "2i", 0.0717, 0.3628, 0.4765], ["H", "2i", 0.172, 0.0607, 0.024], ["H", "2i", 0.1392, 0.0013, 0.4409], ["H", "2i", 0.1778, 0.3004, 0.9196], ["H", "2i", 0.2877, 0.838, 0.3997], ["H", "2i", 0.2938, 0.7112, 0.0393], ["H", "2i", 0.3278, 0.9821, 0.4692], ["H", "2i", 0.4391, 0.2245, 0.1697], ["O", "2i", 0.158, 0.6059, 0.529], ["O", "2i", 0.1555, 0.8746, 0.5951], ["O", "2i", 0.2171, 0.311, 0.0927], ["O", "2i", 0.2258, 0.5281, 0.9996], ["N", "2i", 0.4753, 0.599, 0.2486], ["Br", "2i", 0.0744, 0.7733, 0.2461], ["Br", "2i", 0.3284, 0.3168, 0.6047], ["Br", "2i", 0.351, 0.9684, 0.7377], ["Br", "2i", 0.4144, 0.8799, 0.1174]], "relaxed_in": "r²SCAN+rVV10", "starting_structure": "a measured one from the Crystallography Open Database"}, "values": {"sites": {"C1": {"Vzz_1e21_V_per_m2": 5.06, "asymmetry": 0.09}, "C2": {"Vzz_1e21_V_per_m2": 0.74, "asymmetry": 0.28}, "C3": {"Vzz_1e21_V_per_m2": 5.34, "asymmetry": 0.1}, "C4": {"Vzz_1e21_V_per_m2": 5.07, "asymmetry": 0.05}, "C5": {"Vzz_1e21_V_per_m2": -2.58, "asymmetry": 0.37}, "C6": {"Vzz_1e21_V_per_m2": -2.42, "asymmetry": 0.42}, "C7": {"Vzz_1e21_V_per_m2": 3.05, "asymmetry": 0.93}, "C8": {"Vzz_1e21_V_per_m2": -4.43, "asymmetry": 0.64}, "C9": {"Vzz_1e21_V_per_m2": 2.86, "asymmetry": 0.94}, "C10": {"Vzz_1e21_V_per_m2": 2.79, "asymmetry": 0.99}, "C11": {"Vzz_1e21_V_per_m2": 1.76, "asymmetry": 0.68}, "C12": {"Vzz_1e21_V_per_m2": 2.33, "asymmetry": 0.12}, "C13": {"Vzz_1e21_V_per_m2": 1.95, "asymmetry": 0.61}, "C14": {"Vzz_1e21_V_per_m2": 3.8, "asymmetry": 0.14}, "C15": {"Vzz_1e21_V_per_m2": 2.07, "asymmetry": 0.35}, "H1": {"Vzz_1e21_V_per_m2": 2.83, "asymmetry": 0.03, "isotope": "2H", "quadrupole_coupling_size_MHz": 0.195, "highest_NQR_line_MHz": 0.148}, "H2": {"Vzz_1e21_V_per_m2": 2.81, "asymmetry": 0.03, "isotope": "2H", "quadrupole_coupling_size_MHz": 0.194, "highest_NQR_line_MHz": 0.147}, "H3": {"Vzz_1e21_V_per_m2": 2.71, "asymmetry": 0.09, "isotope": "2H", "quadrupole_coupling_size_MHz": 0.188, "highest_NQR_line_MHz": 0.145}, "H4": {"Vzz_1e21_V_per_m2": 2.69, "asymmetry": 0.09, "isotope": "2H", "quadrupole_coupling_size_MHz": 0.186, "highest_NQR_line_MHz": 0.144}, "H5": {"Vzz_1e21_V_per_m2": 2.64, "asymmetry": 0.08, "isotope": "2H", "quadrupole_coupling_size_MHz": 0.182, "highest_NQR_line_MHz": 0.14}, "H6": {"Vzz_1e21_V_per_m2": 2.76, "asymmetry": 0.09, "isotope": "2H", "quadrupole_coupling_size_MHz": 0.19, "highest_NQR_line_MHz": 0.147}, "H7": {"Vzz_1e21_V_per_m2": 2.81, "asymmetry": 0.03, "isotope": "2H", "quadrupole_coupling_size_MHz": 0.194, "highest_NQR_line_MHz": 0.147}, "H8": {"Vzz_1e21_V_per_m2": 2.76, "asymmetry": 0.1, "isotope": "2H", "quadrupole_coupling_size_MHz": 0.191, "highest_NQR_line_MHz": 0.148}, "H9": {"Vzz_1e21_V_per_m2": 2.67, "asymmetry": 0.08, "isotope": "2H", "quadrupole_coupling_size_MHz": 0.184, "highest_NQR_line_MHz": 0.142}, "H10": {"Vzz_1e21_V_per_m2": 2.67, "asymmetry": 0.1, "isotope": "2H", "quadrupole_coupling_size_MHz": 0.185, "highest_NQR_line_MHz": 0.143}, "H11": {"Vzz_1e21_V_per_m2": 2.7, "asymmetry": 0.02, "isotope": "2H", "quadrupole_coupling_size_MHz": 0.187, "highest_NQR_line_MHz": 0.141}, "H12": {"Vzz_1e21_V_per_m2": 2.7, "asymmetry": 0.09, "isotope": "2H", "quadrupole_coupling_size_MHz": 0.187, "highest_NQR_line_MHz": 0.144}, "H13": {"Vzz_1e21_V_per_m2": 2.79, "asymmetry": 0.04, "isotope": "2H", "quadrupole_coupling_size_MHz": 0.193, "highest_NQR_line_MHz": 0.147}, "O1": {"Vzz_1e21_V_per_m2": -20.0, "asymmetry": 0.85, "isotope": "17O", "quadrupole_coupling_size_MHz": 12.4, "highest_NQR_line_MHz": 3.35}, "O2": {"Vzz_1e21_V_per_m2": -20.4, "asymmetry": 0.83, "isotope": "17O", "quadrupole_coupling_size_MHz": 12.6, "highest_NQR_line_MHz": 3.43}, "O3": {"Vzz_1e21_V_per_m2": 14.8, "asymmetry": 0.34, "isotope": "17O", "quadrupole_coupling_size_MHz": 9.16, "highest_NQR_line_MHz": 2.69}, "O4": {"Vzz_1e21_V_per_m2": -14.9, "asymmetry": 0.05, "isotope": "17O", "quadrupole_coupling_size_MHz": 9.24, "highest_NQR_line_MHz": 2.77}, "N": {"Vzz_1e21_V_per_m2": -9.83, "asymmetry": 0.19, "isotope": "14N", "quadrupole_coupling_size_MHz": 4.86, "highest_NQR_line_MHz": 3.87}, "Br1": {"Vzz_1e21_V_per_m2": 79.7, "asymmetry": 0.05, "Vzz_axis": "towards a neighbouring C", "isotope": "79Br", "quadrupole_coupling_size_MHz": 595, "highest_NQR_line_MHz": 298}, "Br2": {"Vzz_1e21_V_per_m2": 78.4, "asymmetry": 0.16, "Vzz_axis": "towards a neighbouring C", "isotope": "79Br", "quadrupole_coupling_size_MHz": 586, "highest_NQR_line_MHz": 294}, "Br3": {"Vzz_1e21_V_per_m2": 77.0, "asymmetry": 0.12, "Vzz_axis": "towards a neighbouring C", "isotope": "79Br", "quadrupole_coupling_size_MHz": 575, "highest_NQR_line_MHz": 288}, "Br4": {"Vzz_1e21_V_per_m2": 79.9, "asymmetry": 0.08, "Vzz_axis": "towards a neighbouring C", "isotope": "79Br", "quadrupole_coupling_size_MHz": 596, "highest_NQR_line_MHz": 298}}}, "ground_state": {"method": "r²SCAN+rVV10", "program": "dft", "energy_above_hull_meV_per_atom": 309, "magnetic_order": "none"}, "notes_on_the_results": {"notes": ["By Löwdin's projections, Br1's p orbital along the axis of Vzz holds 1.18 electrons, and the two across it 1.95 each on average; Br2's p orbital along the axis of Vzz holds 1.18 electrons, and the two across it 1.93 each on average; Br4's p orbital along the axis of Vzz holds 1.18 electrons, and the two across it 1.95 each on average. These counts move charge from anions to cations, so they compare only between sites with like neighbours, and to about 0.03 electron. In our tests such counts followed large changes of a gradient, but not always those of about 10%.", "Where the asymmetry is near 1, Vzz's sign and axis say little.", "The remaining notes are on the crystal's structure and ground state.", "Its volume ends 6% smaller than in the measured structure from which it began. The calculation leaves out thermal and zero-point expansion."]}, "run_times": {"this_property": ["r²SCAN+rVV10 single point with electric field gradients (74 atoms, 48 k-points): 40 s on 16 vCPUs (Intel Xeon).", "r²SCAN+rVV10 single point (74 atoms, 48 k-points): 58 s on 16 vCPUs (AMD EPYC).", "Together these used 26 vCPU-minutes."]}}